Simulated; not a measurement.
{"formula": "C17H15BrO4", "space_group": "Pc", "property": "orbital make-up of the electronic states", "method": {"name": "r²SCAN+rVV10, with Löwdin's projections of the states", "program": "our DFT code", "known_error": "In our tests on 61 crystals, our DFT code and VASP agreed within 0.05 eV on a centre and 1 point on a share nine times in ten, but another choice of orbitals often changes a share by 10 to 60% of itself, and typically moves a centre by 0.1 eV, or by 0.3 for an early metal's d and 0.7 for a metal's p."}, "notes": ["Our DFT code projects the states on free atoms' orbitals, made orthogonal by Löwdin's method, and our own script averages over energy, so counts and shares are approximate.", "A shell's centre is the mean energy of the middle 80% of its filled states, over all its element's atoms, and its marks are the means around their 10% and 90% points. Its count includes its share of the bonds, so a formally empty shell has one too.", "What a shell has below the lowest energy that is counted, as in the 2s bands of N, O and F, is left out, so its count can be short.", "Energies are from the valence-band top, and states are counted down to −12 eV. A shell may have gaps between its marks, so its centre is a mean and needn't be a level. Weight in a distant band can pull a mark far out, and the centre too.", "The shares of the highest filled and the lowest empty state are means over any states that are degenerate with them. Those within 0.3 eV can differ, since a flatter band nearby can outweigh that state.", "The rest of the states lies in shells that aren't named, such as most elements' outer s, or in no orbital, as between the atoms.", "These states are calculated without spin–orbit coupling, which would split Br 4p.", "The remaining notes are on the crystal's structure and ground state.", "In a crystal of molecules, the gap in r²SCAN+rVV10 was typically 35 to 45% narrower than by G₀W₀ in our tests."], "values": {"filled_shells": {"C 2p": {"electrons_per_atom": 2.7, "centre_eV": -4.96, "lower_mark_eV": -9.3, "upper_mark_eV": -1.2}, "H 1s": {"electrons_per_atom": 0.7, "centre_eV": -5.28, "lower_mark_eV": -9.2, "upper_mark_eV": -3.1}, "O 2p": {"electrons_per_atom": 4.4, "centre_eV": -4.32, "lower_mark_eV": -8.8, "upper_mark_eV": -1.3}, "Br 4p": {"electrons_per_atom": 5.0, "centre_eV": -2.54, "lower_mark_eV": -5.7, "upper_mark_eV": -0.9}}, "shares_within_0.3_eV_of_the_valence_band_top_percent": {"C 2p": 66, "O 2p": 25, "Br 4p": 6, "H 1s": 1, "the rest": 2}, "shares_within_0.3_eV_of_the_conduction_band_bottom_percent": {"C 2p": 78, "O 2p": 17, "H 1s": 1, "the rest": 4}, "shares_of_the_highest_filled_state_percent": {"C 2p": 64, "O 2p": 23, "Br 4p": 10, "H 1s": 1, "the rest": 2}, "shares_of_the_lowest_empty_state_percent": {"C 2p": 77, "O 2p": 17, "H 1s": 1, "the rest": 5}}, "structure": {"cell": {"a": 7.903, "b": 6.391, "c": 15.902, "beta": 114.22}, "sites": [["C", "2a", 0, 0.0015, 0], ["C", "2a", 0.0226, 0.0314, 0.1622], ["C", "2a", 0.0487, 0.1014, 0.4363], ["C", "2a", 0.0666, 0.0721, 0.5907], ["C", "2a", 0.1623, 0.2775, 0.4622], ["C", "2a", 0.1817, 0.248, 0.6167], ["C", "2a", 0.2278, 0.3517, 0.5524], ["C", "2a", 0.4577, 0.2677, 0.9195], ["C", "2a", 0.4575, 0.2918, 0.2719], ["C", "2a", 0.5433, 0.4452, 0.8881], ["C", "2a", 0.6274, 0.3518, 0.258], ["C", "2a", 0.649, 0.4002, 0.464], ["C", "2a", 0.6919, 0.2372, 0.2025], ["C", "2a", 0.7259, 0.4688, 0.8013], ["C", "2a", 0.8467, 0.3001, 0.1889], ["C", "2a", 0.882, 0.4057, 0.7884], ["C", "2a", 0.9414, 0.4791, 0.232], ["H", "2a", -0.0008, 0.047, 0.3658], ["H", "2a", 0.0639, 0.4746, 0.7226], ["H", "2a", 0.1995, 0.3547, 0.4115], ["H", "2a", 0.239, 0.2984, 0.688], ["H", "2a", 0.3182, 0.4875, 0.5732], ["H", "2a", 0.3417, 0.2611, 0.2057], ["H", "2a", 0.3704, 0.3287, 0.9521], ["H", "2a", 0.3722, 0.1718, 0.8606], ["H", "2a", 0.4799, 0.1479, 0.3129], ["H", "2a", 0.5668, 0.1725, 0.9697], ["H", "2a", 0.553, 0.3184, 0.4861], ["H", "2a", 0.7232, 0.2851, 0.4414], ["H", "2a", 0.7506, 0.4839, 0.5227], ["H", "2a", 0.9109, 0.1378, 0.9794], ["H", "2a", 0.9562, 0.2665, 0.8224], ["O", "2a", 0.0861, 0.0164, 0.7428], ["O", "2a", 0.3985, 0.459, 0.3126], ["O", "2a", 0.6717, 0.3478, 0.856], ["O", "2a", 0.9005, 0.1932, 0.1276], ["Br", "2a", 0.5646, 0.0091, 0.6452]], "relaxed_in": "r²SCAN+rVV10", "starting_structure": "a measured one from the Crystallography Open Database"}, "ground_state": {"method": "r²SCAN+rVV10", "program": "our DFT code", "energy_above_hull_meV_per_atom": 222, "magnetic_order": "none"}, "notes_on_the_results": {"notes": ["The remaining notes are on the crystal's structure and ground state.", "Its volume ends 5% smaller than in the measured structure from which it began. The calculation leaves out thermal and zero-point expansion."]}, "run_times": {"this_property": ["Our DFT code, r²SCAN+rVV10 single point with density of states (74 atoms, 48 k-points, 252-point k-mesh for the density of states): 6.6 min on 16 vCPUs (Intel Xeon)."]}}